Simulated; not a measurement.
{"material": "YGe on AlGaSb₂(110)", "family": "metallic compounds on III–V and II–VI semiconductors", "design": {"semiconductor": "AlGaSb2", "face": "(110)", "contact": "YGe"}, "name": "YGe on AlGaSb₂(110)", "semiconductor": "AlGaSb2", "semiconductor_face": "(110)", "contact": "YGe", "contact_structure": "CrB type", "contact_space_group": "Cmcm", "spin": "none, so any magnetic order is left out", "terminating_element": null, "segregated_element": null, "method": "Periodic cells of alternating semiconductor and contact, each with two interfaces and its own orientation of the contact, which takes the strain. The learned potential PET-MAD chose each cell's endings and arrangement. Our DFT code then relaxed all but the semiconductor's middle in r²SCAN (PAW, 480 eV). A barrier joins r²SCAN's Fermi level to the bulk's HSE06 band edges through the electrostatic potential in that middle, with spin–orbit coupling in the valence edge. It and the interface energy are means of the cell's two interfaces. The interface energy is against the bulk semiconductor and the strained contact, whose strain energy is the learned potential's, at the chemical potentials given, which are in the middle of any range that is left free, and against the pure element for any added atoms. That with no reservoir has each cell at the potentials that favour it least, of those that the two crystals allow with the difference between the two mixed elements held as given. A relaxation has settled once its forces are under 0.12 eV/Å and the next step promises under 0.03 eV, or once they are under 0.35 eV/Å and two steps have gained under 0.03 eV.", "check_against_measurements": {"summary": "This method failed its comparison with measurements on such contacts. Against 47 published barriers of cleanly laid contacts on III–V crystals, nearly all pure metals and two on an antimony-covered face, it was 0.30 eV off (root mean square), and 0.19 eV too low on average. The difference between two contacts on one crystal was 0.22 eV off, which is worse than the 0.17 eV of predicting none, though the difference between two semiconductors under one metal did beat that. These compounds, the ordered alloys and interface energies are unchecked. So these values are this method's, and aren't known to be a real contact's.", "properties": {}}, "notes": ["every interface is clean and at 0 K; the search lets the outer 3 to 4 Å of each crystal mix, which for a reactive metal can take up most or all of the contact, as that may be only 11 Å thick", "the search is short and can miss the lowest arrangement, and the barriers have no image lowering or band bending", "the k-mesh is shifted to leave out the zone's centre, so states at a band's very edge aren't sampled; a negative barrier means that the Fermi level lies in the band, and its size is rough", "VASP supplied the band edges' small steps from the k-mesh to the true extrema, and the spin–orbit shift", "the two mixed elements' chemical potentials differ as the energies of formation of AlSb and GaSb do, or as nearly as the contact allows", "AlGaSb₂ is an ordered crystal, which stands for the alloy with equal parts", "a parent compound's calculated gap is 0.2 to 0.4 eV too narrow, so this crystal's is probably narrower than the real alloy's"], "caution": "Some of these results are doubtful; see the notes after them.", "electron_barrier_eV": 0.37, "hole_barrier_eV": 0.48, "hse06_band_gap_eV": 0.85, "interface_energy_J_per_m2": 0.35, "interface_energy_with_no_reservoir_J_per_m2": 0.76, "values_are": "means over the cells", "cells_without_a_result": 0, "barrier_standard_error_eV": 0.1, "barrier_standard_error_is": "from the 0.14 eV by which such a contact's cells usually scatter", "chemical_potentials_against_the_elements_eV": {"Al": -0.3, "Ga": -0.23, "Sb": -0.23, "Y": -1.0, "Ge": -1.0}, "cells": [{"contact_face": "(010)", "contact_strains_percent": [3.7, 1.7], "area_angstrom2": 107.2, "formula": "Al20Ga24Ge36Sb47Y37", "electron_barrier_eV": 0.46, "hole_barrier_eV": 0.39, "interface_energy_J_per_m2": 0.4, "rough_electron_barriers_at_the_semiconductors_upper_and_lower_faces_from_the_field_in_its_middle_eV": [0.56, 0.36], "k_mesh": [4, 2, 1], "largest_force_eV_per_angstrom": 0.108, "relaxation_settled": true, "thickest_mixed_layer_angstrom": 2.0, "contact_atoms": 73, "contact_atoms_over_3.6_angstrom_from_the_semiconductors": 52, "structure_from_the_learned_potential": {"lattice_angstrom": [[8.716, 0.0, 0.0], [0.0, 12.304, 0.0], [-4.267, 1.649, 41.082]], "species": ["Y", "Y", "Y", "Y", "Y", "Y", "Ge", "Ge", "Ge", "Ge", "Ge", "Ge", "Ge", "Ge", "Ge", "Ge", "Ge", "Ge", "Y", "Y", "Y", "Y", "Y", "Y", "Sb", "Ga", "Ga", "Sb", "Ga", "Sb", "Sb", "Sb", "Ga", "Y", "Sb", "Al", "Al", "Sb", "Sb", "Sb", "Al", "Al", "Sb", "Ga", "Ga", "Sb", "Sb", "Sb", "Ga", "Ga", "Sb", "Al", "Sb", "Al", "Sb", "Al", "Sb", "Al", "Ga", "Sb", "Ga", "Sb", "Ga", "Sb", "Ga", "Sb", "Sb", "Al", "Sb", "Al", "Sb", "Al", "Sb", "Al", "Ga", "Sb", "Ga", "Sb", "Ga", "Sb", "Ga", "Sb", "Sb", "Al", "Sb", "Al", "Sb", "Al", "Sb", "Al", "Ga", "Sb", "Ga", "Sb", "Ga", "Sb", "Ga", "Sb", "Al", "Al", "Sb", "Sb", "Sb", "Sb", "Al", "Al", "Ga", "Ga", "Sb", "Sb", "Sb", "Sb", "Ga", "Ga", "Sb", "Sb", "Y", "Y", "Y", "Y", "Y", "Y", "Ge", "Ge", "Ge", "Ge", "Ge", "Ge", "Ge", "Ge", "Ge", "Ge", "Ge", "Ge", "Y", "Y", "Y", "Y", "Y", "Y", "Y", "Y", "Y", "Y", "Y", "Y", "Ge", "Ge", "Ge", "Ge", "Ge", "Ge", "Ge", "Ge", "Ge", "Ge", "Ge", "Ge", "Y", "Y", "Y", "Y", "Y", "Y"], "cartesian_positions_angstrom": [[6.384, 5.139, -17.75], [2.129, 5.139, -17.738], [6.43, 1.01, -17.692], [2.115, 1.011, -17.684], [2.104, 9.284, -17.707], [6.444, 9.284, -17.705], [8.618, 7.236, -17.304], [8.616, 2.991, -17.228], [4.265, 3.054, -17.182], [8.633, 11.344, -17.154], [4.265, 7.226, -17.162], [4.275, 11.298, -17.128], [8.588, 5.155, -15.801], [8.635, 9.276, -15.544], [4.281, 9.246, -15.429], [4.276, 1.087, -15.414], [8.642, 1.052, -15.411], [4.24, 5.146, -15.219], [2.001, 7.147, -14.746], [6.516, 7.16, -14.743], [2.025, 3.159, -14.718], [6.488, 3.134, -14.706], [6.412, 11.352, -14.468], [2.206, 11.313, -14.44], [8.656, 5.102, -13.139], [0.04, 9.592, -12.989], [4.252, 6.447, -12.714], [6.224, 9.026, -12.304], [4.327, 11.947, -12.219], [2.491, 8.772, -12.231], [2.194, 1.443, -12.17], [6.496, 1.405, -12.137], [8.72, 12.165, -12.052], [6.688, 6.339, -10.946], [4.334, 4.567, -10.027], [2.208, 2.896, -9.949], [6.539, 2.907, -9.897], [0.057, 4.467, -9.834], [0.031, 10.895, -9.677], [4.304, 10.979, -9.662], [2.206, 9.382, -9.673], [6.489, 9.536, -9.654], [6.537, 7.602, -7.748], [4.319, 6.044, -7.717], [0.048, 6.056, -7.671], [2.186, 7.646, -7.657], [2.198, 1.599, -7.618], [6.534, 1.574, -7.601], [0.012, 0.098, -7.545], [4.359, 0.104, -7.516], [8.716, 10.772, -5.448], [6.537, 9.228, -5.448], [8.716, 4.62, -5.448], [6.537, 3.076, -5.448], [4.358, 10.772, -5.448], [2.179, 9.228, -5.448], [4.358, 4.62, -5.448], [2.179, 3.076, -5.448], [8.716, 0.0, -3.269], [6.537, 7.684, -3.269], [8.716, 6.152, -3.269], [6.537, 1.532, -3.269], [4.358, 0.0, -3.269], [2.179, 7.684, -3.269], [4.358, 6.152, -3.269], [2.179, 1.532, -3.269], [8.716, 10.772, -1.09], [6.537, 9.228, -1.09], [8.716, 4.62, -1.09], [6.537, 3.076, -1.09], [4.358, 10.772, -1.09], [2.179, 9.228, -1.09], [4.358, 4.62, -1.09], [2.179, 3.076, -1.09], [8.716, 0.0, 1.09], [6.537, 7.684, 1.09], [8.716, 6.152, 1.09], [6.537, 1.532, 1.09], [4.358, 0.0, 1.09], [2.179, 7.684, 1.09], [4.358, 6.152, 1.09], [2.179, 1.532, 1.09], [8.716, 10.772, 3.269], [6.537, 9.228, 3.269], [8.716, 4.62, 3.269], [6.537, 3.076, 3.269], [4.358, 10.772, 3.269], [2.179, 9.228, 3.269], [4.358, 4.62, 3.269], [2.179, 3.076, 3.269], [8.716, 0.0, 5.448], [6.537, 7.684, 5.448], [8.716, 6.152, 5.448], [6.537, 1.532, 5.448], [4.358, 0.0, 5.448], [2.179, 7.684, 5.448], [4.358, 6.152, 5.448], [2.179, 1.532, 5.448], [6.533, 9.364, 7.492], [2.175, 9.364, 7.492], [4.356, 10.827, 7.616], [8.713, 10.827, 7.616], [4.354, 4.599, 7.655], [8.717, 4.599, 7.655], [2.178, 2.948, 7.749], [6.536, 2.952, 7.748], [4.353, 6.63, 9.51], [8.71, 6.631, 9.509], [2.175, 8.188, 9.878], [6.533, 8.189, 9.879], [2.184, 1.288, 9.948], [6.542, 1.289, 9.948], [4.362, 11.924, 10.102], [0.004, 11.924, 10.102], [4.366, 4.495, 11.155], [0.008, 4.495, 11.154], [2.182, 10.92, 12.212], [6.541, 10.92, 12.212], [6.541, 6.672, 12.546], [2.183, 6.672, 12.546], [2.185, 2.744, 12.639], [6.543, 2.744, 12.639], [0.006, 8.826, 13.192], [4.364, 8.826, 13.192], [0.005, 0.644, 13.232], [4.363, 0.644, 13.232], [0.001, 4.768, 13.758], [4.36, 4.768, 13.757], [4.362, 10.899, 14.904], [0.003, 10.9, 14.904], [0.005, 6.934, 15.103], [4.363, 6.934, 15.103], [0.005, 2.572, 15.163], [4.363, 2.573, 15.164], [6.543, 8.912, 15.51], [2.184, 8.912, 15.51], [2.185, 0.571, 15.548], [6.543, 0.571, 15.548], [2.182, 4.746, 15.715], [6.54, 4.746, 15.716], [4.363, 2.675, 18.056], [0.004, 2.677, 18.054], [4.362, 6.812, 18.015], [0.003, 6.813, 18.017], [4.362, 10.896, 17.956], [0.004, 10.894, 17.957], [2.18, 4.751, 18.63], [6.541, 4.751, 18.63], [2.179, 8.868, 18.515], [6.542, 8.868, 18.515], [2.182, 0.622, 18.552], [6.541, 0.622, 18.552], [2.182, 2.682, 20.416], [6.54, 2.681, 20.418], [2.179, 6.799, 20.383], [6.538, 6.798, 20.387], [2.179, 10.902, 20.373], [6.542, 10.902, 20.372], [0.001, 4.741, 20.964], [4.36, 4.745, 20.955], [0.001, 8.858, 20.928], [4.36, 8.859, 20.901], [0.004, 0.624, 20.951], [4.363, 0.625, 20.959]]}, "structure_relaxed_in_r2scan": {"lattice_angstrom": [[8.716, 0.0, 0.0], [0.0, 12.304, 0.0], [-4.267, 1.588, 41.166]], "species": ["Y", "Y", "Y", "Y", "Y", "Y", "Ge", "Ge", "Ge", "Ge", "Ge", "Ge", "Ge", "Ge", "Ge", "Ge", "Ge", "Ge", "Y", "Y", "Y", "Y", "Y", "Y", "Sb", "Ga", "Ga", "Sb", "Ga", "Sb", "Sb", "Sb", "Ga", "Y", "Sb", "Al", "Al", "Sb", "Sb", "Sb", "Al", "Al", "Sb", "Ga", "Ga", "Sb", "Sb", "Sb", "Ga", "Ga", "Sb", "Al", "Sb", "Al", "Sb", "Al", "Sb", "Al", "Ga", "Sb", "Ga", "Sb", "Ga", "Sb", "Ga", "Sb", "Sb", "Al", "Sb", "Al", "Sb", "Al", "Sb", "Al", "Ga", "Sb", "Ga", "Sb", "Ga", "Sb", "Ga", "Sb", "Sb", "Al", "Sb", "Al", "Sb", "Al", "Sb", "Al", "Ga", "Sb", "Ga", "Sb", "Ga", "Sb", "Ga", "Sb", "Al", "Al", "Sb", "Sb", "Sb", "Sb", "Al", "Al", "Ga", "Ga", "Sb", "Sb", "Sb", "Sb", "Ga", "Ga", "Sb", "Sb", "Y", "Y", "Y", "Y", "Y", "Y", "Ge", "Ge", "Ge", "Ge", "Ge", "Ge", "Ge", "Ge", "Ge", "Ge", "Ge", "Ge", "Y", "Y", "Y", "Y", "Y", "Y", "Y", "Y", "Y", "Y", "Y", "Y", "Ge", "Ge", "Ge", "Ge", "Ge", "Ge", "Ge", "Ge", "Ge", "Ge", "Ge", "Ge", "Y", "Y", "Y", "Y", "Y", "Y"], "cartesian_positions_angstrom": [[6.386, 5.207, -17.77], [2.112, 5.207, -17.777], [6.448, 1.078, -17.732], [2.109, 1.086, -17.718], [2.095, 9.369, -17.766], [6.457, 9.372, -17.779], [8.624, 7.3, -17.341], [8.626, 3.09, -17.235], [4.276, 3.093, -17.217], [8.63, 11.406, -17.232], [4.262, 7.349, -17.295], [4.286, 11.379, -17.178], [8.58, 5.229, -15.788], [8.64, 9.329, -15.558], [4.285, 9.322, -15.532], [4.293, 1.125, -15.44], [8.636, 1.124, -15.453], [4.164, 5.195, -15.519], [2.035, 7.216, -14.784], [6.477, 7.231, -14.804], [2.027, 3.174, -14.723], [6.5, 3.186, -14.674], [6.416, 11.38, -14.484], [2.2, 11.359, -14.489], [8.838, 5.137, -13.132], [0.011, 9.658, -12.964], [4.674, 5.281, -13.15], [6.246, 8.964, -12.31], [4.296, 11.914, -12.207], [2.444, 8.884, -12.325], [2.167, 1.398, -12.173], [6.465, 1.394, -12.123], [8.678, 12.167, -11.993], [6.64, 6.131, -11.186], [4.309, 4.559, -9.986], [2.192, 2.891, -9.946], [6.504, 2.906, -9.872], [0.034, 4.469, -9.809], [0.005, 10.878, -9.641], [4.307, 10.933, -9.667], [2.18, 9.366, -9.732], [6.491, 9.47, -9.669], [6.521, 7.602, -7.719], [4.317, 6.046, -7.706], [0.023, 6.075, -7.659], [2.175, 7.649, -7.679], [2.184, 1.587, -7.616], [6.521, 1.557, -7.589], [0.004, 0.094, -7.533], [4.342, 0.083, -7.53], [8.716, 10.772, -5.448], [6.537, 9.228, -5.448], [8.716, 4.62, -5.448], [6.537, 3.076, -5.448], [4.358, 10.772, -5.448], [2.179, 9.228, -5.448], [4.358, 4.62, -5.448], [2.179, 3.076, -5.448], [8.716, 0.0, -3.269], [6.537, 7.684, -3.269], [8.716, 6.152, -3.269], [6.537, 1.532, -3.269], [4.358, 0.0, -3.269], [2.179, 7.684, -3.269], [4.358, 6.152, -3.269], [2.179, 1.532, -3.269], [8.716, 10.772, -1.09], [6.537, 9.228, -1.09], [8.716, 4.62, -1.09], [6.537, 3.076, -1.09], [4.358, 10.772, -1.09], [2.179, 9.228, -1.09], [4.358, 4.62, -1.09], [2.179, 3.076, -1.09], [8.716, 0.0, 1.09], [6.537, 7.684, 1.09], [8.716, 6.152, 1.09], [6.537, 1.532, 1.09], [4.358, 0.0, 1.09], [2.179, 7.684, 1.09], [4.358, 6.152, 1.09], [2.179, 1.532, 1.09], [8.716, 10.772, 3.269], [6.537, 9.228, 3.269], [8.716, 4.62, 3.269], [6.537, 3.076, 3.269], [4.358, 10.772, 3.269], [2.179, 9.228, 3.269], [4.358, 4.62, 3.269], [2.179, 3.076, 3.269], [8.716, 0.0, 5.448], [6.537, 7.684, 5.448], [8.716, 6.152, 5.448], [6.537, 1.532, 5.448], [4.358, 0.0, 5.448], [2.179, 7.684, 5.448], [4.358, 6.152, 5.448], [2.179, 1.532, 5.448], [6.537, 9.351, 7.495], [2.179, 9.35, 7.495], [4.358, 10.83, 7.613], [8.717, 10.83, 7.613], [4.358, 4.625, 7.66], [8.716, 4.626, 7.661], [2.178, 2.963, 7.759], [6.537, 2.963, 7.758], [4.357, 6.616, 9.555], [8.715, 6.617, 9.555], [2.179, 8.186, 9.899], [6.536, 8.186, 9.899], [2.178, 1.287, 9.963], [6.537, 1.287, 9.963], [4.358, 11.941, 10.097], [-0.001, 11.939, 10.098], [4.358, 4.443, 11.145], [-0.0, 4.448, 11.148], [2.18, 10.9, 12.238], [6.536, 10.899, 12.239], [6.537, 6.658, 12.59], [2.181, 6.659, 12.592], [2.178, 2.745, 12.68], [6.539, 2.744, 12.68], [0.0, 8.782, 13.238], [4.359, 8.779, 13.236], [0.001, 0.643, 13.274], [4.359, 0.644, 13.279], [0.002, 4.78, 13.762], [4.36, 4.78, 13.76], [4.358, 10.904, 14.962], [-0.0, 10.903, 14.961], [-0.001, 6.926, 15.148], [4.358, 6.926, 15.154], [0.0, 2.601, 15.161], [4.358, 2.603, 15.165], [6.536, 8.928, 15.554], [2.18, 8.928, 15.553], [2.179, 0.565, 15.592], [6.538, 0.566, 15.594], [2.181, 4.754, 15.738], [6.536, 4.753, 15.739], [4.358, 2.71, 18.101], [0.001, 2.713, 18.091], [4.357, 6.821, 18.077], [0.001, 6.818, 18.075], [4.359, 10.915, 18.0], [0.001, 10.914, 17.994], [2.177, 4.759, 18.648], [6.54, 4.76, 18.65], [2.177, 8.875, 18.543], [6.54, 8.873, 18.542], [2.176, 0.653, 18.581], [6.543, 0.654, 18.585], [2.178, 2.704, 20.472], [6.535, 2.705, 20.481], [2.182, 6.82, 20.454], [6.533, 6.817, 20.444], [2.174, 10.922, 20.396], [6.543, 10.92, 20.398], [0.0, 4.76, 20.996], [4.354, 4.768, 20.996], [-0.002, 8.864, 20.926], [4.358, 8.879, 20.931], [0.0, 0.67, 20.958], [4.359, 0.646, 20.983]]}}, {"contact_face": "(130)", "contact_strains_percent": [4.1, 3.7], "area_angstrom2": 107.2, "formula": "Al24Ga27Ge24Sb52Y33", "electron_barrier_eV": 0.28, "hole_barrier_eV": 0.57, "interface_energy_J_per_m2": 0.31, "rough_electron_barriers_at_the_semiconductors_upper_and_lower_faces_from_the_field_in_its_middle_eV": [0.2, 0.36], "k_mesh": [4, 2, 1], "largest_force_eV_per_angstrom": 0.087, "relaxation_settled": true, "thickest_mixed_layer_angstrom": 4.3, "contact_atoms": 57, "contact_atoms_over_3.6_angstrom_from_the_semiconductors": 30, "structure_from_the_learned_potential": {"lattice_angstrom": [[8.716, 0.0, 0.0], [0.0, 12.304, 0.0], [3.472, 0.401, 40.941]], "species": ["Y", "Y", "Y", "Y", "Y", "Y", "Ge", "Ge", "Ge", "Ge", "Ge", "Ge", "Y", "Y", "Y", "Y", "Y", "Y", "Ga", "Sb", "Sb", "Ga", "Sb", "Ga", "Sb", "Y", "Al", "Al", "Sb", "Sb", "Sb", "Al", "Sb", "Al", "Sb", "Ga", "Sb", "Ga", "Ga", "Sb", "Sb", "Ga", "Sb", "Al", "Sb", "Al", "Sb", "Al", "Sb", "Al", "Ga", "Sb", "Ga", "Sb", "Ga", "Sb", "Ga", "Sb", "Sb", "Al", "Sb", "Al", "Sb", "Al", "Sb", "Al", "Ga", "Sb", "Ga", "Sb", "Ga", "Sb", "Ga", "Sb", "Sb", "Al", "Sb", "Al", "Sb", "Al", "Sb", "Al", "Ga", "Sb", "Ga", "Sb", "Ga", "Sb", "Ga", "Sb", "Sb", "Sb", "Sb", "Al", "Al", "Al", "Sb", "Al", "Ga", "Ga", "Sb", "Ga", "Sb", "Sb", "Ga", "Sb", "Sb", "Al", "Sb", "Al", "Al", "Y", "Al", "Sb", "Sb", "Y", "Sb", "Sb", "Ga", "Ga", "Sb", "Y", "Sb", "Ga", "Y", "Y", "Y", "Ga", "Y", "Y", "Ge", "Ge", "Ge", "Ge", "Ge", "Ge", "Y", "Y", "Y", "Y", "Y", "Y", "Ge", "Ge", "Ge", "Ge", "Ge", "Ge", "Y", "Y", "Y", "Y", "Y", "Y", "Ge", "Ge", "Ge", "Ge", "Ge", "Ge"], "cartesian_positions_angstrom": [[5.132, 11.418, -16.774], [5.112, 7.314, -16.664], [5.096, 3.219, -16.676], [1.698, 5.28, -16.272], [1.745, 9.342, -16.266], [1.766, 1.175, -16.268], [7.226, 1.147, -15.774], [7.067, 5.255, -15.723], [7.21, 9.452, -15.699], [3.062, 11.374, -14.789], [3.132, 7.219, -14.503], [2.997, 3.289, -14.457], [8.419, 7.285, -14.022], [8.492, 3.278, -14.041], [4.807, 1.049, -13.709], [8.627, 11.604, -13.733], [4.998, 9.505, -13.606], [5.149, 5.042, -13.268], [2.02, 5.305, -13.127], [1.842, 9.202, -12.808], [1.972, 1.585, -12.479], [8.187, 5.293, -11.88], [6.754, 2.17, -11.854], [6.352, 11.673, -11.762], [6.321, 7.518, -11.715], [3.172, 7.017, -11.051], [2.017, 9.681, -10.052], [2.194, 2.922, -10.019], [8.447, 11.01, -9.987], [4.404, 4.463, -9.911], [4.44, 10.882, -9.908], [6.509, 9.168, -9.627], [0.177, 4.615, -9.485], [6.679, 3.172, -9.458], [2.227, 7.864, -7.824], [4.322, 6.089, -7.703], [2.159, 1.534, -7.699], [4.301, 12.289, -7.622], [8.697, 12.324, -7.634], [6.523, 7.605, -7.527], [6.495, 1.459, -7.507], [0.097, 6.302, -7.491], [8.716, 10.772, -5.448], [6.537, 9.228, -5.448], [8.716, 4.62, -5.448], [6.537, 3.076, -5.448], [4.358, 10.772, -5.448], [2.179, 9.228, -5.448], [4.358, 4.62, -5.448], [2.179, 3.076, -5.448], [8.716, 0.0, -3.269], [6.537, 7.684, -3.269], [8.716, 6.152, -3.269], [6.537, 1.532, -3.269], [4.358, 0.0, -3.269], [2.179, 7.684, -3.269], [4.358, 6.152, -3.269], [2.179, 1.532, -3.269], [8.716, 10.772, -1.09], [6.537, 9.228, -1.09], [8.716, 4.62, -1.09], [6.537, 3.076, -1.09], [4.358, 10.772, -1.09], [2.179, 9.228, -1.09], [4.358, 4.62, -1.09], [2.179, 3.076, -1.09], [8.716, 0.0, 1.09], [6.537, 7.684, 1.09], [8.716, 6.152, 1.09], [6.537, 1.532, 1.09], [4.358, 0.0, 1.09], [2.179, 7.684, 1.09], [4.358, 6.152, 1.09], [2.179, 1.532, 1.09], [8.716, 10.772, 3.269], [6.537, 9.228, 3.269], [8.716, 4.62, 3.269], [6.537, 3.076, 3.269], [4.358, 10.772, 3.269], [2.179, 9.228, 3.269], [4.358, 4.62, 3.269], [2.179, 3.076, 3.269], [8.716, 0.0, 5.448], [6.537, 7.684, 5.448], [8.716, 6.152, 5.448], [6.537, 1.532, 5.448], [4.358, 0.0, 5.448], [2.179, 7.684, 5.448], [4.358, 6.152, 5.448], [2.179, 1.532, 5.448], [4.354, 10.703, 7.555], [0.017, 10.744, 7.605], [4.378, 4.583, 7.608], [2.156, 3.087, 7.626], [2.156, 9.187, 7.633], [6.571, 9.215, 7.637], [8.688, 4.616, 7.655], [6.548, 3.025, 7.656], [4.395, 6.284, 9.639], [4.265, 12.247, 9.645], [2.147, 7.658, 9.813], [8.679, 6.135, 9.846], [6.624, 1.424, 9.835], [2.058, 1.581, 9.861], [0.06, 12.078, 9.894], [6.572, 7.773, 9.884], [4.527, 4.596, 11.683], [6.845, 3.199, 11.902], [4.323, 10.69, 11.906], [2.249, 9.026, 12.1], [6.601, 9.305, 12.132], [4.188, 1.485, 12.157], [2.069, 3.512, 12.206], [0.127, 10.754, 12.238], [8.668, 5.113, 12.307], [0.769, 1.212, 13.69], [3.191, 7.522, 14.157], [6.434, 1.676, 14.145], [4.788, 5.107, 14.226], [3.579, 11.875, 14.276], [6.368, 8.957, 14.818], [0.399, 7.759, 15.178], [1.803, 3.517, 15.394], [1.542, 11.648, 15.773], [7.27, 11.657, 16.018], [7.295, 3.828, 16.085], [3.973, 1.498, 16.396], [6.456, 6.74, 16.45], [3.806, 9.717, 16.488], [3.593, 5.674, 16.681], [0.482, 1.487, 17.038], [0.71, 9.806, 17.197], [0.421, 5.812, 17.269], [5.185, 11.746, 18.245], [5.106, 3.557, 18.281], [4.905, 7.718, 18.471], [1.735, 3.566, 18.794], [1.864, 11.863, 18.867], [1.777, 7.759, 18.941], [7.165, 9.679, 19.19], [7.163, 1.551, 19.203], [7.077, 5.66, 19.314], [3.904, 1.607, 19.674], [3.795, 5.654, 19.796], [3.843, 9.832, 19.818], [8.468, 3.594, 21.068], [8.437, 7.721, 21.098], [8.474, 11.805, 21.03], [5.17, 3.6, 21.517], [5.15, 7.725, 21.55], [5.207, 11.837, 21.5], [1.857, 1.58, 21.965], [1.802, 5.661, 22.029], [1.844, 9.785, 22.013], [7.27, 1.595, 22.406], [7.22, 5.668, 22.498], [7.263, 9.746, 22.404], [3.147, 3.594, 23.753], [3.131, 7.744, 23.785], [3.163, 11.84, 23.782]]}, "structure_relaxed_in_r2scan": {"lattice_angstrom": [[8.716, 0.0, 0.0], [0.0, 12.304, 0.0], [3.46, 0.388, 40.957]], "species": ["Y", "Y", "Y", "Y", "Y", "Y", "Ge", "Ge", "Ge", "Ge", "Ge", "Ge", "Y", "Y", "Y", "Y", "Y", "Y", "Ga", "Sb", "Sb", "Ga", "Sb", "Ga", "Sb", "Y", "Al", "Al", "Sb", "Sb", "Sb", "Al", "Sb", "Al", "Sb", "Ga", "Sb", "Ga", "Ga", "Sb", "Sb", "Ga", "Sb", "Al", "Sb", "Al", "Sb", "Al", "Sb", "Al", "Ga", "Sb", "Ga", "Sb", "Ga", "Sb", "Ga", "Sb", "Sb", "Al", "Sb", "Al", "Sb", "Al", "Sb", "Al", "Ga", "Sb", "Ga", "Sb", "Ga", "Sb", "Ga", "Sb", "Sb", "Al", "Sb", "Al", "Sb", "Al", "Sb", "Al", "Ga", "Sb", "Ga", "Sb", "Ga", "Sb", "Ga", "Sb", "Sb", "Sb", "Sb", "Al", "Al", "Al", "Sb", "Al", "Ga", "Ga", "Sb", "Ga", "Sb", "Sb", "Ga", "Sb", "Sb", "Al", "Sb", "Al", "Al", "Y", "Al", "Sb", "Sb", "Y", "Sb", "Sb", "Ga", "Ga", "Sb", "Y", "Sb", "Ga", "Y", "Y", "Y", "Ga", "Y", "Y", "Ge", "Ge", "Ge", "Ge", "Ge", "Ge", "Y", "Y", "Y", "Y", "Y", "Y", "Ge", "Ge", "Ge", "Ge", "Ge", "Ge", "Y", "Y", "Y", "Y", "Y", "Y", "Ge", "Ge", "Ge", "Ge", "Ge", "Ge"], "cartesian_positions_angstrom": [[5.139, 11.433, -16.825], [5.142, 7.284, -16.702], [5.084, 3.25, -16.696], [1.667, 5.279, -16.298], [1.754, 9.359, -16.334], [1.744, 1.194, -16.299], [7.255, 1.138, -15.777], [7.071, 5.24, -15.704], [7.24, 9.488, -15.726], [3.085, 11.396, -14.838], [3.161, 7.22, -14.588], [2.959, 3.29, -14.433], [8.492, 7.279, -14.099], [8.505, 3.289, -14.038], [4.854, 1.071, -13.776], [8.606, 11.595, -13.77], [5.046, 9.521, -13.698], [5.165, 5.075, -13.31], [2.033, 5.372, -13.184], [1.912, 9.279, -12.865], [2.011, 1.558, -12.46], [8.24, 5.384, -11.884], [6.738, 2.12, -11.845], [6.322, 11.631, -11.767], [6.434, 7.57, -11.757], [3.286, 7.112, -11.203], [1.983, 9.599, -10.059], [2.189, 2.944, -10.033], [8.436, 11.009, -9.951], [4.379, 4.524, -9.913], [4.431, 10.812, -9.877], [6.531, 9.14, -9.62], [0.11, 4.576, -9.492], [6.616, 3.152, -9.472], [2.205, 7.85, -7.772], [4.298, 6.097, -7.697], [2.163, 1.531, -7.706], [4.303, 12.268, -7.628], [8.69, 12.32, -7.626], [6.522, 7.589, -7.515], [6.478, 1.453, -7.503], [0.098, 6.273, -7.513], [8.716, 10.772, -5.448], [6.537, 9.228, -5.448], [8.716, 4.62, -5.448], [6.537, 3.076, -5.448], [4.358, 10.772, -5.448], [2.179, 9.228, -5.448], [4.358, 4.62, -5.448], [2.179, 3.076, -5.448], [8.716, 0.0, -3.269], [6.537, 7.684, -3.269], [8.716, 6.152, -3.269], [6.537, 1.532, -3.269], [4.358, 0.0, -3.269], [2.179, 7.684, -3.269], [4.358, 6.152, -3.269], [2.179, 1.532, -3.269], [8.716, 10.772, -1.09], [6.537, 9.228, -1.09], [8.716, 4.62, -1.09], [6.537, 3.076, -1.09], [4.358, 10.772, -1.09], [2.179, 9.228, -1.09], [4.358, 4.62, -1.09], [2.179, 3.076, -1.09], [8.716, 0.0, 1.09], [6.537, 7.684, 1.09], [8.716, 6.152, 1.09], [6.537, 1.532, 1.09], [4.358, 0.0, 1.09], [2.179, 7.684, 1.09], [4.358, 6.152, 1.09], [2.179, 1.532, 1.09], [8.716, 10.772, 3.269], [6.537, 9.228, 3.269], [8.716, 4.62, 3.269], [6.537, 3.076, 3.269], [4.358, 10.772, 3.269], [2.179, 9.228, 3.269], [4.358, 4.62, 3.269], [2.179, 3.076, 3.269], [8.716, 0.0, 5.448], [6.537, 7.684, 5.448], [8.716, 6.152, 5.448], [6.537, 1.532, 5.448], [4.358, 0.0, 5.448], [2.179, 7.684, 5.448], [4.358, 6.152, 5.448], [2.179, 1.532, 5.448], [4.361, 10.714, 7.558], [0.01, 10.758, 7.603], [4.382, 4.61, 7.608], [2.171, 3.097, 7.606], [2.156, 9.199, 7.636], [6.571, 9.21, 7.656], [8.698, 4.626, 7.639], [6.553, 3.039, 7.652], [4.395, 6.283, 9.667], [4.288, 12.258, 9.653], [2.14, 7.656, 9.804], [8.677, 6.125, 9.841], [6.617, 1.437, 9.827], [2.096, 1.589, 9.796], [0.072, 12.102, 9.895], [6.575, 7.775, 9.91], [4.455, 4.568, 11.689], [6.801, 3.191, 11.902], [4.295, 10.71, 11.914], [2.254, 9.015, 12.096], [6.594, 9.334, 12.158], [4.147, 1.489, 12.23], [1.999, 3.414, 12.14], [0.142, 10.775, 12.243], [8.646, 5.07, 12.278], [0.789, 1.213, 13.785], [3.183, 7.551, 14.154], [6.451, 1.703, 14.155], [4.749, 5.173, 14.221], [3.638, 11.864, 14.345], [6.38, 8.947, 14.846], [0.433, 7.836, 15.223], [1.781, 3.522, 15.511], [1.545, 11.663, 15.845], [7.254, 11.665, 16.044], [7.276, 3.799, 16.151], [3.946, 1.503, 16.437], [6.514, 6.78, 16.529], [3.814, 9.74, 16.495], [3.617, 5.682, 16.714], [0.478, 1.471, 17.097], [0.743, 9.822, 17.238], [0.436, 5.806, 17.222], [5.17, 11.732, 18.249], [5.115, 3.557, 18.289], [4.914, 7.743, 18.476], [1.742, 3.575, 18.841], [1.891, 11.877, 18.897], [1.796, 7.757, 18.948], [7.179, 9.69, 19.195], [7.149, 1.554, 19.227], [7.077, 5.661, 19.325], [3.894, 1.622, 19.717], [3.791, 5.646, 19.813], [3.862, 9.823, 19.835], [8.443, 3.618, 21.055], [8.444, 7.735, 21.074], [8.464, 11.804, 21.004], [5.168, 3.601, 21.518], [5.161, 7.723, 21.54], [5.222, 11.841, 21.5], [1.852, 1.581, 21.962], [1.79, 5.666, 22.038], [1.838, 9.786, 22.015], [7.258, 1.597, 22.43], [7.197, 5.644, 22.508], [7.289, 9.731, 22.421], [3.118, 3.594, 23.748], [3.144, 7.765, 23.733], [3.154, 11.838, 23.751]]}}], "notes_on_the_results": {"notes": ["in all of its cells the two crystals have mixed, so the interface isn't abrupt: the barrier there is that of the mixed layer found, and not of the contact's own crystal and face, and the interface energy includes the heat of that reaction, as far as this thin cell and short search let it go", "the search could add or remove atoms at the chemical potentials given, as if from a reservoir, and the interface energy includes what that gained; had the two crystals been their only source, with pure elements left over or the alloy's proportions shifted, the same cells would give 0.76 J/m², or less if those elements reacted in turn"]}, "run_times": ["structure search with the learned potential PET-MAD, 2 runs (160 to 164 atoms): 889 to 911 s each on 16 vCPUs (AMD EPYC).", "r²SCAN relaxation in our DFT code (164 atoms): 248 s on 60 vCPUs (Intel Xeon).", "r²SCAN single point in our DFT code (164 atoms): 526 s on 60 vCPUs (Intel Xeon).", "r²SCAN relaxation in our DFT code (160 atoms): 250 s on 16 vCPUs (AMD EPYC).", "r²SCAN single point in our DFT code (160 atoms): 122 s on 60 vCPUs (Intel Xeon)."]}